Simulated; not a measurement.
{"formula": "Tl2PbCl8", "space_group": "C2/m", "property": "effective masses", "method": {"name": "r²SCAN+rVV10 without spin–orbit coupling or phonons, as the bare bands' conductivity masses, averaged over each edge's carriers at 300 K", "program": "The DFT code and BoltzTraP2 26.3.1", "known_error": "We have no test on bands as narrow as its holes', whose masses depend strongly on the functional, and whose real carriers often hop as small polarons, while in our tests the electrons' masses of 12 semiconductors were 8% off HSE06's."}, "notes": ["A carrier's mass is the harmonic mean over directions.", "The distance to the next band is the least at one k-point, among the states within 0.1 eV of the edge.", "Spin–orbit coupling on its heavy atoms can change the masses markedly.", "Coordinates of k are in the reciprocal axes of the conventional cell.", "The remaining notes are on the crystal's structure and ground state.", "The gap of a halide in r²SCAN+rVV10 is typically 25 to 35% too narrow, by our tests."], "caution": "The crystal's structure or ground state is in some doubt; see the notes after the results.", "values": {"electron_mass_mₑ": 0.67, "electron_masses_by_direction_mₑ": {"at 7° from a": 0.39, "along b": 0.66, "at 7° from the normal to the ab plane": 2.5}, "electron_density_of_states_mass_mₑ": 1.3, "effective_density_of_conduction_states_at_300_K_per_cm3": 3.6e+19, "conduction_bottom_at": "near k = (0, 0, 0.23)", "distance_to_the_next_conduction_band_eV": 0.02, "hole_mass_mₑ": 3.6, "hole_masses_by_direction_mₑ": {"at 6° from the normal to the bc plane": 1.9, "along b": 4.5, "at 6° from c": 12}, "hole_density_of_states_mass_mₑ": 8.1, "effective_density_of_valence_states_at_300_K_per_cm3": 5.8e+20, "valence_top_at": "near k = (1, 0.28, −0.43)", "distance_to_the_next_valence_band_eV": 0.16}, "structure": {"cell": {"a": 13.835, "b": 6.982, "c": 6.715, "beta": 105.5}, "sites": [["Tl", "4i", 0.2366, 0, 0.733], ["Pb", "2a", 0, 0, 0], ["Cl", "4i", 0.1774, 0, 0.3374], ["Cl", "4i", 0.4107, 0, 0.7531], ["Cl", "8j", 0.1264, 0.2513, 0.8151]], "relaxed_in": "r²SCAN+rVV10", "starting_structure": "a calculated one from the Alexandria database"}, "ground_state": {"method": "r²SCAN+rVV10", "program": "dft", "energy_above_hull_meV_per_atom": 71, "magnetic_order": "none"}, "notes_on_the_results": {"notes": ["The remaining notes are on the crystal's structure and ground state.", "The crystal's relaxation moved far from the starting structure.", "Another structure of this formula, one from Alexandria in space group C2/c, lies 7 meV per atom below the crystal."]}, "run_times": {"this_property": ["r²SCAN+rVV10 single point with band energies, 6 runs (11 atoms, 48 k-points): from 5 s (bands at 50 k-points) to 21 s (bands at 320 k-points) on 16 vCPUs (Intel Xeon), summing to 92 s.", "r²SCAN+rVV10 single point with band energies (11 atoms, 48 k-points, bands at 2 k-points): 10 s on 4 vCPUs (Intel Xeon).", "BoltzTraP2, band interpolation and Boltzmann transport (11 atoms, 6 bands, 792 irreducible k-points): 18 s on 4 vCPUs (AMD EPYC).", "Together these used 26 vCPU-minutes."]}}